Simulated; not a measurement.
{"formula": "Ca3Fe2Ni4", "space_group": "C2/m", "property": "orbital make-up of the electronic states", "method": {"name": "r²SCAN, with Löwdin's projections of the states", "program": "our DFT code", "known_error": "In our tests on 61 crystals, our DFT code and VASP agreed within 0.05 eV on a centre and 1 point on a share nine times in ten, but another choice of orbitals often changes a share by 10 to 60% of itself, and typically moves a centre by 0.1 eV, or by 0.3 for an early metal's d and 0.7 for a metal's p."}, "notes": ["Our DFT code projects the states on free atoms' orbitals, made orthogonal by Löwdin's method, and our own script averages over energy, so counts and shares are approximate.", "A shell's centre is the mean energy of the middle 80% of its filled states, over all its element's atoms, and its marks are the means around their 10% and 90% points. Its count includes its share of the bonds, so a formally empty shell has one too.", "Energies are from the Fermi level, and states are counted down to −12 eV. A shell may have gaps between its marks, so its centre is a mean and needn't be a level. Weight in a distant band can pull a mark far out, and the centre too.", "Densities of states are of both spins, and are converged to about 5%, except beside narrow peaks and in dips. Those at the Fermi level are averaged over about 0.1 eV, so beside a steep edge they take in its tail.", "The rest of the states lies in shells that aren't named, such as most elements' outer s, or in no orbital, as between the atoms. Most metals' empty p shells aren't projected on, so their neighbours' counts and shares take in part of that weight.", "The empty d shell of Ca is projected on for the shares, and not for the counts.", "The d shell of Ca is wide enough to take in part of the neighbours' states, so its weight at the Fermi level can be too high.", "The remaining notes are on the crystal's structure and ground state.", "r²SCAN puts the magnetic metals Cr, Fe and Co too low in energy beside many of their compounds, so one that has been made can seem unstable, most of all where that element is among its competing phases.", "r²SCAN can give a metal moments that are too large, or that the real one lacks, and can choose the wrong order."], "values": {"filled_shells": {"Fe 3d": {"electrons_per_atom": 6.7, "centre_eV": -2.95, "lower_mark_eV": -4.3, "upper_mark_eV": -0.8}, "Ni 3d": {"electrons_per_atom": 9.0, "centre_eV": -1.96, "lower_mark_eV": -3.3, "upper_mark_eV": -1.0}}, "states_at_the_fermi_level_per_eV_per_atom": 0.61, "mean_states_per_eV_per_atom_in_ranges_from_the_fermi_level": {"−1.5 to 0 eV": 1.16, "−0.3 to 0 eV": 0.62, "0 to 0.3 eV": 0.69, "0 to 1.5 eV": 0.79}, "shares_at_the_fermi_level_percent": {"Ni 3d": 33, "Fe 3d": 30, "Ca 3d": 14, "the rest": 23}, "states_at_the_fermi_level_per_eV_per_atom_of_its_element": {"Ca 3d": 0.26, "Fe 3d": 0.82, "Ni 3d": 0.45}}, "structure": {"cell": {"a": 10.326, "b": 4.015, "c": 8.069, "beta": 103.82}, "sites": [["Ca", "2a", 0, 0, 0], ["Ca", "4i", 0.3715, 0, 0.6247], ["Fe", "4i", 0.3261, 0, 0.2176], ["Ni", "4i", 0.0809, 0, 0.6335], ["Ni", "4i", 0.2572, 0, 0.9169]], "relaxed_in": "r²SCAN", "starting_structure": "a calculated one from the Alexandria database"}, "ground_state": {"method": "r²SCAN", "program": "our DFT code", "energy_above_hull_meV_per_atom": 87, "magnetic_order": "antiferromagnetic"}, "notes_on_the_results": {"notes": ["Within 1.5 eV of the Fermi level the density of states, per eV and atom and averaged over about 0.1 eV, is highest (2.71) at −1.45 eV. It stays above half of that from −2.78 to −1.18 eV, which reaches beyond those 1.5 eV. Within 1.5 eV of the Fermi level it is lowest (0.59) at +0.90 eV."]}, "run_times": {"this_property": ["Our DFT code, r²SCAN single point with density of states, 2 runs (18 atoms, 324 k-points, 2,023-point k-mesh for the density of states, spin-polarised): 5.1 to 6.0 min each on 16 vCPUs (Intel Xeon).", "Of these, the runs added for the analysis of the shells (methods run: r²SCAN) used 95 vCPU-minutes.", "Of these, the runs added for the analysis of the Fermi level (methods run: r²SCAN) used 81 vCPU-minutes.", "A calculation may also rest on runs that weren't added for it."]}}